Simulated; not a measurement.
{"formula": "ScPdCu4", "space_group": "F-43m", "property": "Bader charges", "method": {"name": "r²SCAN, with Bader's analysis of the density", "program": "our DFT code", "known_error": "In our tests on over 100 crystals, our DFT code's and VASP's mean charges of an element differed by 0.01 e in the median, and by about 0.3 e at most, in perchlorates, where our DFT code's match a calculation with all the electrons."}, "notes": ["A Bader charge is not an oxidation state: in a salt it's usually smaller, and in an alloy it also counts how the atoms share the space.", "Our own script averages the atoms' charges, and gives any maximum of the density on a bond between two like atoms of a non-metal or metalloid to those atoms.", "Electrons between the atoms, as in an electride, count as an atom's unless the density has a maximum there."], "structure": {"cell": {"a": 6.852}, "sites": [["Sc", "4a", 0, 0, 0], ["Pd", "4c", 0.25, 0.25, 0.25], ["Cu", "16e", 0.6245, 0.6245, 0.6245]], "relaxed_in": "r²SCAN", "starting_structure": "a calculated one, made by putting other elements into a structure from the Materials Project or the Crystallography Open Database and relaxing it with the learned potential PET-OMat"}, "values": {"mean_charges_e": {"Sc": 1.64, "Pd": -0.68, "Cu": -0.24}, "mean_basin_volumes_Å3": {"Sc": 10.4, "Pd": 18.9, "Cu": 12.8}}, "ground_state": {"method": "r²SCAN", "program": "our DFT code", "energy_above_hull_meV_per_atom": 0, "magnetic_order": "none"}, "run_times": {"this_property": ["Our DFT code, r²SCAN single point with Bader charges (6 atoms, 10×10×10 k-mesh): 10 s on 4 vCPUs (AMD EPYC)."]}}